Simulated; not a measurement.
{"formula": "Ag2P7", "space_group": "C2/m", "property": "relaxed structure and formation energy", "method": {"name": "r²SCAN", "program": "dft", "known_error": "On compounds other than oxides and halides in our tests, it missed measured formation enthalpies by 0.06 eV per atom and volumes by 1.6% on average. Its competing phases and elements may have used any of our builds. Put on one zero, their energies agreed within 0.13 meV per atom in nine of ten, but about one magnetic run in fifty ended in another state."}, "notes": ["A learned potential took the relaxation's first steps, and DFT finished it. No distortion of lower symmetry was looked for, except any that an order of spins or orbitals brings, so the crystal may be unstable against one.", "The hull is built from a list of measured and predicted phases of these elements, in the same method. Most of those were relaxed by a learned potential and then loosely by DFT, which in a few left the potential's cell as it was.", "In our tests the cohesive energies of 22 transition metals missed by 0.4 eV per atom on average, and a compound carries its elements' errors in proportion.", "A label such as Ag1 counts that element's sites, in the structure's order.", "The formation energy is relative to fcc Ag and black P (measured enthalpies usually start from red P or else from white P, which lies higher).", "Our list of phases has no other structure of this formula, so none was compared.", "The gap in r²SCAN is typically 20 to 30% too narrow, by our tests."], "values": {"formation_energy_eV_per_atom": -0.055, "energy_above_hull_meV_per_atom": 4, "cohesive_energy_eV_per_atom": 3.33, "band_gap_eV": 1.14, "gap_is_direct": false, "least_direct_gap_eV": 1.15, "density_g_per_cm3": 3.91, "volume_Å3_per_atom": 20.4, "magnetic_order": "none", "dimensions_of_bonding": 3, "is_polar": false, "nearest_neighbours_Å": {"P–P": 2.17, "Ag–P": 2.46}, "neighbours": {"Ag1, Ag2, Ag3 and Ag4": "4 P at 2.46 to 2.55 Å [AgP₄, with angles of 96 to 147°]", "P1, P2, P3 and P4": "2 P at 2.17 to 2.19 Å (103 to 119° apart) and 2 Ag at 2.46 to 2.55 Å", "P5, P6, P8 and P9": "3 P at 2.17 to 2.26 Å and 1 Ag at 2.50 to 2.55 Å", "P7": "3 P (1 at 2.21, 1 at 2.23 and 1 at 2.28 Å)"}, "shortest_distances_of_other_pairs_Å": {"Ag–Ag": 3.69}, "lowest_mixture_of_other_formulas": [{"formula": "Ag3P11", "space_group": "Cm", "share_of_atoms": 0.99, "formation_energy_eV_per_atom": -0.06, "structure_is_from": "the Materials Project"}, {"formula": "Ag", "share_of_atoms": 0.01}], "energy_above_that_mixture_meV_per_atom": 4}, "structure": {"cell": {"a": 13.415, "b": 7.597, "c": 15.304, "beta": 109.7}, "sites": [["Ag", "4i", 0.0392, 0, 0.3548], ["Ag", "4i", 0.1548, 0, 0.9687], ["Ag", "4i", 0.2736, 0, 0.5677], ["Ag", "4i", 0.3909, 0, 0.205], ["P", "4i", 0.1169, 0, 0.794], ["P", "4i", 0.2334, 0, 0.3937], ["P", "4i", 0.3549, 0, 0.0365], ["P", "4i", 0.4717, 0, 0.6362], ["P", "8j", 0.0181, 0.2668, 0.5759], ["P", "8j", 0.089, 0.2776, 0.0223], ["P", "8j", 0.1215, 0.3503, 0.1707], ["P", "8j", 0.1937, 0.2521, 0.6256], ["P", "8j", 0.2094, 0.2253, 0.777]], "relaxed_in": "r²SCAN", "before_relaxation": {"source": "a guess, made by putting other elements into another crystal's structure, and relaxing or resizing it with learned potentials", "space_group": "C2/m", "cell": {"a": 13.405, "b": 7.605, "c": 15.273, "beta": 109.63}, "sites": [["Ag", "4i", 0.0383, 0, 0.3599], ["Ag", "4i", 0.1568, 0, 0.9697], ["Ag", "4i", 0.2693, 0, 0.5627], ["Ag", "4i", 0.3942, 0, 0.2044], ["P", "4i", 0.1173, 0, 0.7941], ["P", "4i", 0.2311, 0, 0.3898], ["P", "4i", 0.3565, 0, 0.0359], ["P", "4i", 0.4699, 0, 0.6343], ["P", "8j", 0.0194, 0.2689, 0.576], ["P", "8j", 0.0889, 0.276, 0.0226], ["P", "8j", 0.1195, 0.3503, 0.1706], ["P", "8j", 0.1951, 0.2524, 0.6265], ["P", "8j", 0.2104, 0.2259, 0.7776]]}}, "notes_on_the_results": {"notes": ["Through its 4 P, each Ag shares corners with 2 Ag (Ag–P–Ag 95 to 139°).", "The relaxed crystal is itself among the listed phases, one built by analogy with a form of Cu₂P₇.", "No moments survive from a start with parallel spins.", "The band gap is indirect, from a point near k = (0.56, 0, −0.56) to Γ. At their nearest, the two edges' k-points lie 0.30 Å⁻¹ apart. The least direct gap lies at Γ. Here k is in the reciprocal axes of the conventional cell."]}, "run_times": {"relaxation_and_ground_state": ["The learned potential PET-MAD, first guess at the structure, which DFT may not use (36 atoms): 15 s on 4 vCPUs (AMD EPYC).", "r²SCAN single point, 2 runs (36 atoms): 11 s (15 k-points, spin-polarised) and 17 s (64 k-points) on 16 vCPUs (AMD EPYC).", "r²SCAN relaxation (36 atoms, 15 k-points, 7 steps): 17 s on 16 vCPUs (AMD EPYC).", "r²SCAN single point with band energies, 2 runs (36 atoms, 15 k-points): 13 s (bands at 16 k-points) and 26 s (bands at 50 k-points) on 16 vCPUs (AMD EPYC).", "Together these used 23 vCPU-minutes."]}}